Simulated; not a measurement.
{"step": "SiF3I* → SiF2I* + F*", "face": "hexagonal MoSi₂(10-11)", "about": "Part of a network of reactions for the thermal atomic layer deposition of MoSi2 on itself. The slab was cut from the crystal at rev-vdW-DF2's lattice (a = 4.612, c = 6.600 Å), and is 6.8 Å thick, with its lowest 45% of atoms held and Si outermost. In rev-vdW-DF2 it had the lowest surface energy, by only 0.7%, of 24 endings of 6 low-index faces that aren't polar, each in its smallest cell, at chemical potentials midway between those of the film's equilibria with its two neighbouring solids. In rev-vdW-DF2's tests of this slab with Cl, CO and an adatom, a finer k-mesh than the energies' moved an energy of adsorption by up to 0.02 eV (1.5%), a wider cell (where the site was the same) by 0.02 eV (1.3%), and more held layers by 0.03 eV (2.0%), where the percentages are of those energies' mean size. The solid MoSi2 of a cycle's reactions is the usual form, against which this one's static energy is +0.028 eV an atom in rev-vdW-DF2. The film is taken to be this form of the crystal, though it may grow in another, or be amorphous.", "method": "Plane-wave PAW DFT in our DFT code. rev-vdW-DF2 made the structures and vibrations, from starts that learned potentials proposed, and r²SCAN+rVV10, optB88-vdW and RPBE are single points on those structures. optB88-vdW is close kin to rev-vdW-DF2, so their agreement shows little, and RPBE has no dispersion, so it binds large fragments too weakly. A star marks what is adsorbed. Each fragment is alone in its cell on a clean face, where a film that grows is crowded and rough. Energies are electronic, with no zero-point energy unless they say so. The slab is Mo18Si42, with its lowest 27 atoms held, in a cell of 1.07 nm² by 25 Å, with a dipole correction. Its k-mesh is 2×2 shifted for structures and 3×3 for energies, which are extrapolated from a Gaussian smearing of 0.2 eV. Each energy had a search for lower electronic states. rev-vdW-DF2's also tested for a magnet, and the other methods have spin only where it found one. Wavenumbers are with the slab held still, so by the reduced mass the stretch of a bond to one of its atoms is too low, by up to about half where that atom is much the lighter. Reactants and products are each at their lowest found, and apart, from runs that aren't among those timed here. For a metal complex that any cycle doses, a whole silane, H2, O2, O3 and N2O, that is only among the forms in which it lands from the gas. Free molecules and solids were relaxed in rev-vdW-DF2 too, in cells and meshes of their own, and each method has one cutoff for them and the slab. Atoms count as bonded within 1.22 times the sum of their covalent radii plus 0.1 Å, and hollows of different stacking aren't told apart.", "search": "The learned potential PET-MAD began 36 scans and 80 guesses with the bonds half made, and refined the lowest, which it also tried at 24 other places. Another learned potential climbed from 32 copies of the lowest tops. DFT tried 2 of the lowest paths, and a lower one may exist. Moves between sites and conformers are taken to be faster than the step. One calculator jumped between all these structures, which is the likely cause of any warning on its trajectory's energy.", "known_errors": ["Against 15 barriers of small molecules on Ru, Rh, Ir and NiAl, derived from measurements (three are those of functionals that match molecular beams, one of them RPBE), the mean absolute error was 0.41 eV (46% of the mean size) in rev-vdW-DF2, 0.50 (55%) in r²SCAN+rVV10, 0.35 (39%) in optB88-vdW and 0.16 (18%) in RPBE. On average rev-vdW-DF2 put the 7 from the gas 0.56 eV (77%) too low, the 5 splittings on the surface 0.29 eV (31%) too low and the 3 recombinations 0.28 eV (22%) too high. In rev-vdW-DF2, 29 differences between them of over 0.2 eV (0.87 on average) were 58% off, and 86% had the right sign. So rev-vdW-DF2 missed our pass mark (0.2 eV and 25%, with differences under 50% off and 85% right in sign). RPBE met it. Trends between faces are barely tested. No measured case had a halogen, a precursor or a large ligand, or was on Mo or a silicide.", "A random 162 steps were searched again on PET-MAD alone, about three times as hard and from another seed. In rev-vdW-DF2 its top was over 0.1 eV lower (about 14% of a typical barrier) in 24, and that much higher in 11. Only 10 of the lower ones were converged saddles that lead to the products, and those were at most 0.5 eV lower.", "As a test of the program alone, VASP made r²SCAN+rVV10 single points on the same structures for 1099 steps of smaller fragments without spin. Its barriers differed from our DFT code's by a mean 0.004 eV (0.6% of their mean size), and by at most 0.03."], "outcome": "The top is a saddle that was converged on DFT's forces, with a negative curvature along its mode. DFT relaxations from its two sides gave the structures before and after it. Those could stop at 0.05 eV/Å, so either may be a shelf and no true minimum.", "top_above_the_reactants_eV": {"rev-vdW-DF2": 1.08, "r²SCAN+rVV10": 1.14, "optB88-vdW": 1.11, "RPBE": 1.43, "range": "0.35 eV, 29% of their mean size (0.06 eV without RPBE)"}, "top_above_the_free_molecule_eV": {"rev-vdW-DF2": 0.73, "r²SCAN+rVV10": 0.76, "optB88-vdW": 0.66, "RPBE": 1.59, "range": "0.93 eV, 99% of their mean size (0.10 eV without RPBE)", "signs": "agree"}, "reaction_energy_eV": {"rev-vdW-DF2": -0.64, "r²SCAN+rVV10": -0.64, "optB88-vdW": -0.56, "RPBE": -0.15, "range": "0.49 eV, 98% of their mean size (0.08 eV without RPBE)", "signs": "agree"}, "rates": {"about": "By transition-state theory, at kT/h over the highest in free energy of the top and the two sides, with no tunnelling, diffusion or count of equivalent paths. Where two fragments meet, a constant is per site, and is to be multiplied by both coverages. The adsorbate's atoms vibrate harmonically on a rigid slab, with imaginary modes and those under 50 cm⁻¹ raised to that, which understates the entropy of what is loosely bound.", "°C": [200, 300, 400], "forward": {"rev-vdW-DF2_zero_point_change_to_the_top_eV": -0.04, "rev-vdW-DF2_prefactor_over_the_top_at_300_°C_per_s": "9.0e+11", "log10_rate_constant_per_s": {"rev-vdW-DF2": [0.8, 2.8, 4.2], "r²SCAN+rVV10": [0.2, 2.2, 3.7], "optB88-vdW": [0.5, 2.5, 4.0], "RPBE": [-3.0, -0.3, 1.5], "range": [3.8, 3.1, 2.7], "range_without_RPBE": [0.6, 0.6, 0.5]}}, "backward": {"rev-vdW-DF2_zero_point_change_to_the_top_eV": 0.01, "rev-vdW-DF2_prefactor_over_the_top_at_300_°C_per_s": "1.9e+12", "log10_rate_constant_per_s": {"rev-vdW-DF2": [-6.1, -2.9, -0.7], "r²SCAN+rVV10": [-6.8, -3.5, -1.1], "optB88-vdW": [-5.5, -2.4, -0.3], "RPBE": [-4.6, -1.7, 0.4], "range": [2.2, 1.8, 1.5], "range_without_RPBE": [1.3, 1.1, 0.8]}}, "from_the_gas": {"about": "Of an ideal gas that is trapped at every collision, and then either leaves or takes this step, on 15 sites a nm².", "collisions_per_site_and_s_at_10_Pa": [5500.0, 5000.0, 4600.0], "log10_chance_per_collision": {"rev-vdW-DF2": [-12.2, -10.7, -9.6], "r²SCAN+rVV10": [-12.6, -11.0, -9.9], "optB88-vdW": [-11.6, -10.2, -9.1], "RPBE": [-21.4, -18.3, -16.1], "range": [9.8, 8.1, 7.0], "range_without_RPBE": [1.0, 0.8, 0.8]}}}, "in_rev-vdW-DF2": {"apart": {"SiF3I*": "no bond to the slab", "F*": "F to 1 Si", "SiF2I*": "Si to 1 Mo and 1 Si; I to 1 Si"}, "along_the_path": {"before": {"eV_against_the_top_on_the_structures_mesh": -1.09, "parting_Si2–F3_Å": 1.59, "bonded": "no bond to the slab"}, "top": {"eV_against_the_top_on_the_structures_mesh": 0.0, "parting_Si2–F3_Å": 1.73, "bonded": "F to 1 Si"}, "after": {"eV_against_the_top_on_the_structures_mesh": -1.87, "parting_Si2–F3_Å": 3.34, "bonded": "Si to 1 Mo and 1 Si; F to 1 Si; I to 1 Si"}}, "at_the_top": {"bonds_to_the_slab_Å": {"F3–Si(s)": [2.09]}, "own_bonds_Å": {"F1–Si2": 1.61, "Si2–F3": 1.73, "Si2–F4": 1.6, "Si2–I5": 2.46}, "bader_charge_e": -0.36, "bader_charges_e": {"F1": -0.88, "Si2": 2.73, "F3": -0.91, "F4": -0.84, "I5": -0.47}, "work_function_eV": {"clean": 5.07, "with_it": 5.42}, "largest_move_of_a_slab_atom_Å": 0.06, "wavenumbers_cm-1": "146i 20 21 41 59 116 145 196 216 243 349 372 488 818 864", "structure_Å": "F1 0.00 0.00 2.18; Si2 1.49 -0.62 2.17; F3 3.01 -0.95 1.41; F4 2.16 0.27 3.30; I5 1.08 -2.92 2.94; Si(s) 2.99 -1.40 -0.63"}}, "notes": ["SiF3I* is taken as it lands from the gas, with no full bond from its Si to the slab. A form with one may be much lower, and may be the one in which it lands on another face.", "Past the top further bonds part, to give SiF2* + F* + I*, so the path doesn't end at the equation's products, and any backward rate follows only from detailed balance.", "In RPBE the reactant lies above the free molecule at this structure, so that method's rates here mean little."], "run_times": ["a search for a fragment's poses with the learned potential PET-MAD (65 atoms): 553 s on 16 vCPUs (Intel Xeon).", "a search for a step's saddles with the learned potential PET-MAD (65 atoms): 2,871 s on 16 vCPUs (Intel Xeon).", "rev-vdW-DF2 search for a saddle and its ends in our DFT code, with the learned potential PET-MAD choosing the steps, 2 runs (65 atoms): 141 to 1,023 s each on 16 vCPUs (Intel Xeon).", "rev-vdW-DF2 relaxation of a slab in our DFT code (60 atoms): 35 s on 16 vCPUs (Intel Xeon).", "rev-vdW-DF2 single point on a slab in our DFT code, with a search for lower electronic states, 3 runs (60 to 65 atoms): 21 to 546 s each on 16 vCPUs (AMD EPYC, Intel Xeon).", "r²SCAN+rVV10 single point on a slab in our DFT code, with a search for lower electronic states, 2 runs (60 to 65 atoms): 57 to 94 s each on 16 vCPUs (AMD EPYC, Intel Xeon).", "optB88-vdW single point on a slab in our DFT code, with a search for lower electronic states, 2 runs (60 to 65 atoms): 34 to 38 s each on 16 vCPUs (AMD EPYC, Intel Xeon).", "RPBE single point on a slab in our DFT code, with a search for lower electronic states, 2 runs (60 to 65 atoms): 33 to 39 s each on 16 vCPUs (Intel Xeon).", "searches for saddles and their ends with a learned potential, and not DFT (65 atoms): 19 s on one shared H100.", "rev-vdW-DF2 force constants of an adsorbate by finite differences in our DFT code (65 atoms): 384 s on 16 vCPUs (Intel Xeon)."]}